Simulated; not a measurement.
{"formula": "BaSr4Al5Sn", "space_group": "P-6m2", "property": "orbital make-up of the electronic states", "method": {"name": "r²SCAN, with Löwdin's projections of the states", "program": "our DFT code", "known_error": "In our tests on 61 crystals, our DFT code and VASP agreed within 0.05 eV on a centre and 1 point on a share nine times in ten, but another choice of orbitals often changes a share by 10 to 60% of itself, and typically moves a centre by 0.1 eV, or by 0.3 for an early metal's d and 0.7 for a metal's p."}, "notes": ["Our DFT code projects the states on free atoms' orbitals, made orthogonal by Löwdin's method, and our own script averages over energy, so counts and shares are approximate.", "A shell's centre is the mean energy of the middle 80% of its filled states, over all its element's atoms, and its marks are the means around their 10% and 90% points. Its count includes its share of the bonds, so a formally empty shell has one too.", "Energies are from the Fermi level, and states are counted down to −17 eV. A shell may have gaps between its marks, so its centre is a mean and needn't be a level. Weight in a distant band can pull a mark far out, and the centre too.", "Densities of states are of both spins, and are converged to about 5%, except beside narrow peaks and in dips. Those at the Fermi level are averaged over about 0.1 eV, so beside a steep edge they take in its tail.", "The rest of the states lies in shells that aren't named, such as most elements' outer s, or in no orbital, as between the atoms. Most metals' empty p shells aren't projected on, so their neighbours' counts and shares take in part of that weight.", "The empty d shells of Ba and Sr are projected on for the shares, and not for the counts.", "The d shells of Ba and Sr are wide enough to take in part of the neighbours' states, so their weight at the Fermi level can be too high.", "These states are calculated without spin–orbit coupling, which would split Ba 5p and Sn 5p."], "structure": {"cell": {"a": 5.873, "c": 10.981}, "sites": [["Ba", "1a", 0, 0, 0], ["Sr", "2h", "1/3", "2/3", 0.328], ["Sr", "2i", "2/3", "1/3", 0.1964], ["Al", "2g", 0, 0, 0.3129], ["Al", "3k", 0.8265, 0.1735, 0.5], ["Sn", "1c", "1/3", "2/3", 0]], "relaxed_in": "r²SCAN", "starting_structure": "a calculated one from the Open Quantum Materials Database"}, "values": {"filled_shells": {"Ba 5p": {"electrons_per_atom": 6.0, "centre_eV": -13.53, "lower_mark_eV": -13.6, "upper_mark_eV": -13.2}, "Al 3p": {"electrons_per_atom": 2.6, "centre_eV": -2.25, "lower_mark_eV": -6.0, "upper_mark_eV": -0.4}, "Sn 5s": {"electrons_per_atom": 1.7, "centre_eV": -6.46, "lower_mark_eV": -6.7, "upper_mark_eV": -5.7}, "Sn 5p": {"electrons_per_atom": 4.1, "centre_eV": -1.07, "lower_mark_eV": -1.9, "upper_mark_eV": -0.4}}, "states_at_the_fermi_level_per_eV_per_atom": 0.38, "mean_states_per_eV_per_atom_in_ranges_from_the_fermi_level": {"−1.5 to 0 eV": 0.69, "−0.3 to 0 eV": 0.52, "0 to 0.3 eV": 0.28, "0 to 1.5 eV": 0.43}, "shares_at_the_fermi_level_percent": {"Al 3p": 43, "Sr 4d": 33, "Sn 5p": 9, "Ba 5d": 6, "the rest": 9}, "states_at_the_fermi_level_per_eV_per_atom_of_its_element": {"Ba 5d": 0.25, "Sr 4d": 0.34, "Al 3p": 0.35, "Sn 5s": 0.008, "Sn 5p": 0.38}}, "ground_state": {"method": "r²SCAN", "program": "our DFT code", "energy_above_hull_meV_per_atom": 30, "magnetic_order": "none"}, "notes_on_the_results": {"notes": ["Within 1.5 eV of the Fermi level the density of states, per eV and atom and averaged over about 0.1 eV, is highest (1.17) at −1.35 eV. It stays above half of that from −1.68 to −0.98 eV, which reaches beyond those 1.5 eV. Within 1.5 eV of the Fermi level it is lowest (0.14) at +0.40 eV."]}, "run_times": {"this_property": ["Our DFT code, r²SCAN single point with density of states, 2 runs (11 atoms, 196 k-points, 1,014-point k-mesh for the density of states): 26 to 28 s each on 16 vCPUs (AMD EPYC).", "Of these, the runs added for the analysis of the shells (methods run: r²SCAN) used 6.9 vCPU-minutes.", "Of these, the runs added for the analysis of the Fermi level (methods run: r²SCAN) used 7.5 vCPU-minutes.", "A calculation may also rest on runs that weren't added for it."]}}